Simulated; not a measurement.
{"formula": "SrSeO3", "space_group": "P2_1/c", "property": "point defect", "of": {"defect": "O vacancy", "site": ["O", "4e", 0.2296, 0.5087, 0.9479]}, "method": {"name": "r²SCAN+rVV10 supercell at one k-point, searched from several starting structures in PBEsol, corrected for its size, and set against HSE06's band edges", "program": "VASP 6.6.1, with our DFT code for the band edges and the permittivity, and pydefect 0.10.1 for the correction", "known_error": "Seven anion vacancies' levels were 0.6 eV from measured ones on average; formation energies were 0.5 eV off for Schottky and Frenkel pairs, nearly all in halides, and a like calculation of neutral oxygen vacancies was 0.8 eV off."}, "notes": ["Charges from +2 to −4 were calculated, in a supercell of 80 atoms whose images lie 11.4 Å apart. There, at one mean-value k-point, away from Γ, VASP relaxed 16 defect structures with PBEsol, and then, with r²SCAN+rVV10, the best at each charge that the defect held. A relaxation stops, often at its first step in the second functional, once it is predicted to gain under 4 meV more in the first or 8 meV in the second, and that gain is counted. One that runs out of steps may have up to 50 meV left. The size correction (after Kumagai and Oba) uses a static permittivity of 9.1 to 16.7 by axis. Of three sites it is on the one that is lowest at a charge of +2, by 0.09 and 0.15 eV in PBEsol. Its other charges were started only there, and on another site its levels may differ.", "Only the nearest neighbours are listed, so longer bonds may be left out.", "The remaining notes are on the crystal's structure and ground state.", "The gap in r²SCAN+rVV10 is typically 20 to 30% too narrow, by our tests."], "caution": "Some of these results are doubtful; see the notes after them.", "values": {"stable_charges": null, "transition_levels": null, "formation_energy_with_fermi_level_at_valence_band_top_eV": null, "formation_energy_with_fermi_level_in_mid_gap_eV": null}, "structure": {"cell": {"a": 5.706, "b": 6.486, "c": 8.132, "beta": 95.38}, "sites": [["Sr", "4e", 0.1454, 0.215, 0.1746], ["Se", "4e", 0.3424, 0.6927, 0.0823], ["O", "4e", 0.0966, 0.6584, 0.5973], ["O", "4e", 0.3539, -0.0628, 0.7657], ["O", "4e", 0.2296, 0.5087, 0.9479]], "relaxed_in": "r²SCAN+rVV10", "starting_structure": "a calculated one from the Alexandria database"}, "ground_state": {"method": "r²SCAN+rVV10", "program": "our DFT code", "energy_above_hull_meV_per_atom": 71, "magnetic_order": "none"}, "notes_on_the_results": {"notes": ["The band edges are HSE06's, by our DFT code, 5.9 eV apart. Aligned by the mean electrostatic potential, HSE06's valence-band top lies 0.63 eV below r²SCAN+rVV10's, and its conduction-band bottom 0.45 eV above r²SCAN+rVV10's, whose gap is 4.81 eV with the supercell's settings. Unless it is said below, a deep level stays put while those edges move, so its depth changes by that edge's shift.", "The defect's levels aren't settled, since at a charge of −2 the whole cell rearranged. Started from the same rearrangement, the perfect supercell gains nothing that matters in PBEsol, so the rearrangement is the defect's own, and reaches too far for this cell.", "The study goes on without counting those runs of the defect, so none of the numbers below is settled. As the Fermi level rises through the gap, the defect's charge goes from +2 to +1, then 0, then −4. (+2/+1) lies 1.14 eV above the valence-band top and 4.75 eV below the conduction-band bottom. (+1/0) lies 1.98 eV above the valence-band top and 3.91 eV below the conduction-band bottom. (0/−4) lies 4.05 eV above the valence-band top and 1.83 eV below the conduction-band bottom. It takes more than one electron at once (negative U), and there the charge −1 lies 0.63 eV higher, −2 lies 0.25 eV higher and −3 lies 0.25 eV higher.", "At a charge of +2, its nearest Se (at first 1.70 Å away) moves about 0.6 Å outwards. At a charge of +1, with one unpaired electron and 73% of the atoms' spin on one Se and one O, its nearest Se (at first 1.70 Å away) moves by under 0.05 Å on average. At a charge of 0, its nearest Se (at first 1.70 Å away) moves about 0.15 Å inwards. At a charge of −4, one Se atom nearby moves 1.4 Å towards the site, and then has 2 Se at 2.63 to 3.33 Å, 5 O at 2.91 to 3.20 Å and 5 Sr at 3.06 to 3.52 Å.", "Formation energy, not settled: 0.80 eV with the Fermi level in mid-gap (−2.32 eV at the valence-band top and −6.53 eV at the conduction-band bottom), under the conditions of growth that favour the defect most, with a chemical potential, counted from the element at 0 K, of −1.81 eV for O, in equilibrium with solid SrSe from the Materials Project. Under the conditions that favour it least, it costs 0.53 eV more. Where the energy is below zero, the defect would form until it had moved the Fermi level.", "At a charge of −4 the defect can capture a hole from the valence-band top, which frees 3.81 eV. Its luminescence isn't settled, since its levels aren't, so these numbers are only for information. The atoms then move, by 6.4 amu^½ Å in mass-weighted distance, and give 1.27 eV to phonons, so the emission peaks at 2.54 eV. Of that relaxation, 0.36 eV is the correction for the cell's size, mostly for the ions' polarisation beyond it. The motion and its forces are only those within the cell. By the forces that set off that motion, the phonons' mean energy is 34 meV, and so the Huang–Rhys factor is 38. That makes the band 0.49 eV wide at half its height in the cold, and 0.64 eV at 300 K. The two states' parabolas cross 1.3 eV up, which is the classical barrier to capture without light. Any error in HSE06's gap passes into these energies. This capture is at the level (−3/−4), 3.81 eV above the valence-band top and 2.08 eV below the conduction-band bottom. That isn't among the levels above, since the state at a charge of −3 misses being stable by 0.25 eV where it comes nearest. In that state, with one unpaired electron and 73% of the atoms' spin on one O and one Se, one Sr atom nearby moves 1.1 Å towards the site, and then has 4 O at 2.45 to 2.60 Å.", "At a charge of −2 at least one starting structure didn't settle, or rearranged the whole cell, and is left out. At a charge of −4 the defect has more electrons than its kind usually holds. The extra electrons may be trapped on the host's atoms beside it, and no run shows whether they would be lower if trapped far away.", "These further numbers aren't settled. Another state at a charge of −2 isn't counted, since the whole cell rearranged. If it is counted, then by r²SCAN+rVV10's own states, at +2, +1, 0, −1, −2, −3 and −4, (0/−2) lies 2.03 eV below the conduction-band bottom, and (−2/−4) lies 1.63 eV below the conduction-band bottom.", "The remaining notes are on the crystal's structure and ground state.", "The crystal's relaxation moved far from the starting structure.", "The crystal's strongest bonds, judged by their lengths, formed layers before its relaxation, and now form a three-dimensional network.", "The crystal lies 71 meV per atom above another structure of this formula, a measured one (COD 2213989) in space group P2_1/m."]}, "run_times": {"this_property": ["Our DFT code, r²SCAN single point (20 atoms, 36 k-points): 25 s on 4 vCPUs (Intel Xeon).", "Our DFT code, r²SCAN single point (20 atoms, 126 k-points): 17 s on 16 vCPUs (Intel Xeon).", "Our DFT code, r²SCAN single point with band energies (20 atoms, 36 k-points, bands at 94 k-points): 16 s on 16 vCPUs (Intel Xeon).", "Our DFT code, r²SCAN single point with band energies, 2 runs (20 atoms): 23 s (60 k-points, bands at 4 k-points) and 28 s (36 k-points, bands at 10 k-points) on 4 vCPUs (Intel Xeon).", "Our DFT code, HSE06 single point (20 atoms, 24 k-points): 51 s on 16 vCPUs (Intel Xeon).", "Our DFT code, r²SCAN DFPT Γ-point phonons, permittivity and Born charges with their ground state (20 atoms, 36 k-points, further k-points of its own for the field's response): 45 s on 16 vCPUs (Intel Xeon).", "pydefect, finite-size charge corrections, 24 runs: 1 to 3 s each on 4 vCPUs, summing to 45 s.", "Its runs, timed or not, include those on the perfect crystal, and any on an element, but not those behind its hull of competing phases."]}}